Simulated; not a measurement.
{"formula": "LaAuSe", "space_group": "P4/nmm", "property": "orbital make-up of the electronic states", "method": {"name": "r²SCAN+rVV10, with Löwdin's projections of the states", "program": "our DFT code", "known_error": "In our tests on 61 crystals, our DFT code and VASP agreed within 0.05 eV on a centre and 1 point on a share nine times in ten, but another choice of orbitals often changes a share by 10 to 60% of itself, and typically moves a centre by 0.1 eV, or by 0.3 for an early metal's d and 0.7 for a metal's p."}, "notes": ["Our DFT code projects the states on free atoms' orbitals, made orthogonal by Löwdin's method, and our own script averages over energy, so counts and shares are approximate.", "A shell's centre is the mean energy of the middle 80% of its filled states, over all its element's atoms, and its marks are the means around their 10% and 90% points. Its count includes its share of the bonds, so a formally empty shell has one too.", "Energies are from the Fermi level, and states are counted down to −12 eV, or −17 for La 5d and Se 4p. A shell may have gaps between its marks, so its centre is a mean and needn't be a level. Weight in a distant band can pull a mark far out, and the centre too.", "Densities of states are of both spins, and are converged to about 5%, except beside narrow peaks and in dips. Those at the Fermi level are averaged over about 0.1 eV, so beside a steep edge they take in its tail.", "The rest of the states lies in shells that aren't named, such as most elements' outer s, or in no orbital, as between the atoms. Most metals' empty p shells aren't projected on, so their neighbours' counts and shares take in part of that weight.", "The d shell of La is wide enough to take in part of the neighbours' states, so its weight in the filled states and at the Fermi level can be too high.", "The f shell of La is empty in the free atom, so its count is mixed in from other states, and its weight in the filled states and at the Fermi level depends much on the projection.", "These states are calculated without spin–orbit coupling, which would split Au 5d and Se 4p."], "structure": {"origin_choice": 2, "cell": {"a": 4.221, "c": 8.53}, "sites": [["La", "2c", 0.25, 0.25, 0.2801], ["Au", "2a", 0.75, 0.25, 0], ["Se", "2c", 0.25, 0.25, 0.6412]], "relaxed_in": "r²SCAN+rVV10", "starting_structure": "a calculated one from the Alexandria database"}, "values": {"filled_shells": {"La 5d": {"electrons_per_atom": 1.9, "centre_eV": null, "lower_mark_eV": null, "upper_mark_eV": -1.0}, "La 4f": {"electrons_per_atom": 0.2, "centre_eV": -2.76, "lower_mark_eV": -4.5, "upper_mark_eV": -1.1}, "Au 5d": {"electrons_per_atom": 9.7, "centre_eV": -4.24, "lower_mark_eV": -5.2, "upper_mark_eV": -3.0}, "Se 4p": {"electrons_per_atom": 4.5, "centre_eV": -3.18, "lower_mark_eV": -4.6, "upper_mark_eV": -2.0}}, "states_at_the_fermi_level_per_eV_per_atom": 0.16, "mean_states_per_eV_per_atom_in_ranges_from_the_fermi_level": {"−1.5 to 0 eV": 0.2, "−0.3 to 0 eV": 0.23, "0 to 0.3 eV": 0.15, "0 to 1.5 eV": 0.53}, "shares_at_the_fermi_level_percent": {"La 5d": 57, "Au 5d": 17, "La 4f": 4, "Se 4p": 2, "the rest": 20}, "states_at_the_fermi_level_per_eV_per_atom_of_its_element": {"La 5d": 0.28, "La 4f": 0.017, "Au 5d": 0.082, "Se 4p": 0.009}}, "ground_state": {"method": "r²SCAN+rVV10", "program": "our DFT code", "energy_above_hull_meV_per_atom": 66, "magnetic_order": "none"}, "notes_on_the_results": {"notes": ["Part of La 5d lies far down, among the s bands, which pull its lower mark down to −8.8 eV, and can pull its centre too, which comes out at −3.66 eV, so neither is given as a value.", "Within 1.5 eV of the Fermi level the density of states, per eV and atom and averaged over about 0.1 eV, is highest (1.00) at +1.10 eV. Within 1.5 eV of the Fermi level it is lowest (0.10) at +0.05 eV."]}, "run_times": {"this_property": ["Our DFT code, r²SCAN+rVV10 single point with density of states (6 atoms, 324 k-points, 2,048-point k-mesh for the density of states): 13 s on 16 vCPUs (AMD EPYC)."]}}